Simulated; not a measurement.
{"formula": "YCoGe", "space_group": "P4/nmm", "property": "magnetocrystalline anisotropy and orbital moments", "method": {"name": "r²SCAN with spin–orbit coupling, in the projected form, by second variation, summed by tetrahedra, without the spins' canting", "program": "dft", "known_error": "On 20 ferromagnetic metals in our tests, given their measured structures and orders, it had the measured easy direction for 16 and the anisotropy constant within a factor of two for 10, but another order can reverse its sign. r²SCAN has no unique form for spins that can tilt. On 60 random magnets with small cells, in the DFT code but with smearing, older PAW data and coarser k-meshes, the spin–orbit part in its multicollinear form, which we trust less, differed from the projected form's by a median of 21%, and had the other sign for 6."}, "notes": ["The anisotropy is for 0 K, and includes the dipolar energy. We haven't tested the orbital moments against measurements.", "The remaining notes are on the crystal's structure and ground state.", "r²SCAN puts the magnetic metals Cr, Fe and Co too low in energy beside many of their compounds, so one that has been made can seem unstable, most of all where that element is among its competing phases.", "r²SCAN can give a metal moments that are too large, or that the real one lacks, and can choose the wrong order."], "caution": "The crystal's structure or ground state is in some doubt; see the notes after the results.", "structure": {"origin_choice": 2, "cell": {"a": 4.19, "c": 6.354}, "sites": [["Y", "2c", 0.25, 0.25, 0.3051], ["Co", "2a", 0.75, 0.25, 0], ["Ge", "2c", 0.25, 0.25, 0.7968]], "relaxed_in": "r²SCAN", "starting_structure": "a calculated one from the Open Quantum Materials Database"}, "values": {"anisotropy_constant_MJ_per_m3": 0.11, "anisotropy_energy_meV_per_magnetic_atom": 0.038, "easy_axis": "[1 −1 0]", "hard_axis": "c", "direction_is_clear_of_the_k_point_error": true, "orbital_moments_μB": {"spins along [1 −1 0]": {"Y": -0.008, "Co": 0.063}, "spins along [110]": {"Y": -0.01, "Co": 0.067}}}, "ground_state": {"method": "r²SCAN", "program": "dft", "energy_above_hull_meV_per_atom": 7, "magnetic_order": "antiferromagnetic"}, "notes_on_the_results": {"notes": ["In the calculated order, spins are opposed in 1/4 of the Co–Co pairs at 2.96 Å and in half at 4.19 Å. The real crystal's pattern can be another.", "Spin–orbit coupling is added to the collinear state by second variation. In r²SCAN the spin moments within atomic spheres are Y ±0.08 and 0.00; Co ±1.43; Ge ±0.04 and 0.00 μB.", "The easiest direction is [1 −1 0]. Spins along [110] cost 0.0381 meV per magnetic atom more, and along c, the hardest, 0.0502. The barrier between the first two is K = 0.110 MJ/m³, to within about 0.013 from the k-points and how they are summed. The order has less symmetry than the crystal, and this is for the domain whose spins are reversed by the shortest step along [1 −1 0] and kept by that along [110].", "In meV per magnetic atom, the energy along [110] less that along [1 −1 0] is made of +0.048 from spin–orbit coupling in second variation with smearing, +0.003 from removing the smearing and −0.013 from the dipolar fields between the atoms (without a sample's shape). Half the change in each element's spin–orbit energy is Y +0.013, Co +0.047, Ge −0.014. That splits what two elements cause together equally between them, and would add up to the first part if second order were exact.", "Orbital moments are means over a site's atoms, projected on orthogonalised (Löwdin) atomic orbitals, in second variation, and positive where parallel to the atom's spin.", "The dipolar part is summed over the spin density of the run without spin–orbit coupling. It leaves out each atom's field on itself, taking an atom to be all the points that lie nearest to it.", "In its projected form, r²SCAN sees the spin density only along the direction that is being tested, so a tilt of the spins away from that direction has no exchange field. Symmetry lets the spins cant when they lie along some of these directions. The projected form leaves out the energy of that canting, which can exceed the whole anisotropy, and reverse its sign.", "The finest k-mesh has 1,176 points. The directions' energies are summed on it by tetrahedra, which have no smearing but converge more slowly with the k-mesh. The density, the spin and orbital moments and the elements' shares have a Gaussian smearing of 0.1 eV. The PAW data and the cutoff, of 561 eV, are the defaults of the DFT code.", "The remaining notes are on the crystal's structure and ground state.", "In its magnetic order, a distortion strains the crystal by up to 0.2% and shifts atoms by up to 0.04 Å, which is averaged out in the structure that is given."]}, "run_times": {"this_property": ["r²SCAN single point (24 atoms, 147 k-points, spin-polarised): 2.6 min on 8 vCPUs (Intel Xeon).", "NumPy and SciPy, dipolar sum over the spin density: 36 s on 8 vCPUs (Intel Xeon).", "r²SCAN single point with force-theorem magnetic anisotropy, continued from the converged state (24 atoms, 147 k-points, 1,176-point k-mesh for the non-self-consistent bands, spin-polarised): 32 min on 8 vCPUs (Intel Xeon).", "Together these used 4.7 vCPU-hours."]}}